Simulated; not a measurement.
{"formula": "NaBa2Fe2N3", "space_group": "C2/c", "property": "relaxed structure and formation energy", "method": {"name": "r²SCAN", "program": "dft", "known_error": "On compounds other than oxides and halides in our tests, it missed measured formation enthalpies by 0.06 eV per atom and volumes by 1.6% on average. Its competing phases and elements may have used any of our builds. Put on one zero, their energies agreed within 0.13 meV per atom in nine of ten, but about one magnetic run in fifty ended in another state."}, "notes": ["A learned potential took the relaxation's first steps, and DFT finished it. No distortion of lower symmetry was looked for, except any that an order of spins or orbitals brings, so the crystal may be unstable against one.", "The hull is built from a list of measured and predicted phases of these elements, in the same method. Most of those were relaxed by a learned potential and then loosely by DFT, which in a few left the potential's cell as it was.", "In our tests the cohesive energies of 22 transition metals missed by 0.4 eV per atom on average, and a compound carries its elements' errors in proportion.", "A label such as N1 counts that element's sites, in the structure's order.", "Our list of phases has no other structure of this formula, so none was compared.", "r²SCAN can choose the wrong magnetic order, or give one to a crystal that really has none."], "caution": "Some of these results are doubtful; see the notes after them.", "structure": {"cell": {"a": 6.787, "b": 11.837, "c": 7.22, "beta": 90.25}, "sites": [["Na", "4e", 0, 0.1926, 0.25], ["Ba", "8f", 0.2483, 0.4354, 0.4002], ["Fe", "8f", 0.1292, 0.2922, 0.894], ["N", "4e", 0, 0.6001, 0.25], ["N", "8f", 0.161, 0.1399, 0.9662]], "relaxed_in": "r²SCAN", "before_relaxation": {"source": "a calculated one from the Open Quantum Materials Database", "space_group": "C2/c", "cell": {"a": 6.79, "b": 11.758, "c": 7.027, "beta": 90.96}, "sites": [["Na", "4e", 0, 0.1974, 0.25], ["Ba", "8f", 0.2482, 0.432, 0.4031], ["Fe", "8f", 0.1319, 0.2943, 0.8979], ["N", "4e", 0, 0.6007, 0.25], ["N", "8f", 0.1626, 0.1434, 0.9643]]}}, "values": {"formation_energy_eV_per_atom": -0.544, "energy_above_hull_meV_per_atom": 0, "cohesive_energy_eV_per_atom": 4.15, "band_gap_eV": 0.79, "gap_is_direct": false, "least_direct_gap_eV": 0.84, "density_g_per_cm3": 5.17, "volume_Å3_per_atom": 18.13, "magnetic_order": "antiferromagnetic", "kind_of_order_is_decided_in_this_method": true, "net_moment_μB_per_formula_unit": 0.0, "dimensions_of_bonding": 3, "is_polar": false, "nearest_neighbours_Å": {"Fe–N": 1.86, "Na–N": 2.41, "Ba–N": 2.68}, "neighbours": {"Na": "2 N at 2.41 Å (150° apart) [2 more N at 3.42 Å]", "Ba": "5 N at 2.68 to 3.07 Å", "Fe": "3 N (1 at 1.86, 1 at 1.89 and 1 at 1.92 Å) and 2 Fe at 2.45 and 2.71 Å [FeN₃, flat, with angles of 100, 111 and 149°]", "N1": "2 Fe at 1.86 Å (94° apart) and 4 Ba (2 at 2.79 and 2 at 3.07 Å)", "N2": "2 Fe at 1.89 and 1.92 Å (80° apart), 1 Na at 2.41 Å and 3 Ba (1 at 2.68, 1 at 2.86 and 1 at 2.98 Å)"}, "shortest_distances_of_other_pairs_Å": {"Na–Fe": 2.73, "Ba–Fe": 3.32, "Na–Ba": 3.4, "Ba–Ba": 3.92}, "lowest_mixture_of_other_formulas": [{"formula": "Ba3FeN3", "space_group": "P6_3/m", "share_of_atoms": 0.583, "formation_energy_eV_per_atom": -0.741, "structure_is_from": "the Materials Project"}, {"formula": "NaFeN", "space_group": "P2_1/c", "share_of_atoms": 0.375, "formation_energy_eV_per_atom": -0.216, "structure_is_from": "Alexandria"}, {"formula": "Fe", "share_of_atoms": 0.042}], "energy_above_that_mixture_meV_per_atom": -31}, "notes_on_the_results": {"notes": ["Through its 5 N, Ba shares edges with 5 Ba and 1 Fe, and corners with 2 Ba (Ba–N–Ba 91 to 164°) and 8 Fe. Through its 3 N, Fe shares edges with 1 Ba and 1 Fe, and corners with 8 Ba and 1 Fe (Fe–N–Fe 94°). That count leaves out Na.", "The formation energy is relative to bcc Na, bcc Ba, ferromagnetic bcc Fe and N₂ molecules.", "The band gap is indirect, from a point near k = (0.21, 0, −0.32) to a point near k = (0.65, 0.02, 0.48). The least direct gap lies at a point near k = (0.5, 0, 0.38). Here k is in the reciprocal axes of the conventional cell.", "Without a U, the gap in r²SCAN of a compound with moments on an open d shell can be several times too narrow."]}, "run_times": {"relaxation_and_ground_state": ["The learned potential PET-OMat, first guess at the structure, which DFT may not use (16 atoms): 9 s on 4 vCPUs (AMD EPYC).", "r²SCAN single point, 4 runs (16 atoms): from 25 s (120 k-points, light settings) to 31 s (32 k-points, spin-polarised) on 4 vCPUs (Intel Xeon), summing to 1.8 min.", "r²SCAN single point, 33 runs (spin-polarised): from 12 s (16 atoms, 120 k-points, light settings) to 49 s (32 atoms, 72 k-points, light settings) on 16 vCPUs (Intel Xeon), summing to 14 min.", "r²SCAN relaxation, 6 runs (spin-polarised): from 22 s (16 atoms, 60 k-points, 7 steps) to 99 s (32 atoms, 45 k-points, 6 steps) on 16 vCPUs (Intel Xeon), summing to 7.0 min.", "r²SCAN single point with band energies, 3 runs (16 atoms, 144 k-points, spin-polarised): from 42 s (bands at 44 k-points) to 92 s (bands at 151 k-points) on 16 vCPUs (Intel Xeon), summing to 3.2 min.", "Together these used 6.7 vCPU-hours."]}}